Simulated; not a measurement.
{"property": "adsorption energy", "adsorbate": "HNMe2", "adsorbate_name": "dimethylamine", "adsorbate_formula": "C2H7N", "surface": "bare α-Al₂O₃(1-102)", "series": ["Adsorption of HNMe2 on bare Al₂O₃, changing its form and face", "Adsorption of HNMe2 on α-Al₂O₃(1-102), changing how the surface is ended"], "definition": "The energy of the slab with one adsorbate, less those of the relaxed clean slab and the free adsorbate, so that a negative one means binding. It has no zero-point, thermal or spin–orbit term.", "method": "Plane-wave PAW DFT, with a dipole correction and Gaussian smearing of 0.01 eV, extrapolated to none. r²SCAN+rVV10 relaxed the slabs at a cutoff of 570 eV with the Γ point. rev-vdW-DF2, RPBE-D3, HSE06-D3 and ωB97M-V are self-consistent single points on those structures, at 510 eV (570 for ωB97M-V). D3 is the dftd3 library's, with zero damping for RPBE and Becke–Johnson damping for HSE06. The free adsorbate is in a box, at Γ, relaxed from a conformer that the learned potential OrbMol chose. The DFT code's cutoffs are the middle of a smooth edge, and its single points have its search for lower electronic states. The slab's runs have no spin, and that with the adsorbate was tested for a magnetic state.", "slab": "The slab was cut from the bulk crystal, with 3 layers of five planes, of which the lowest is held. Its back is bare and relaxed. Its cell has 90 O and 60 Al, and one adsorbate on one side, which is 0.82 per nm².", "search": "The learned potential PET-MAD with D3 proposed poses from 80 starts and 48 further moves. DFT took a few steps in 6 trials, and went on to relax 2. The search was for the whole molecule, and didn't look for its reactions, whose products may lie much lower. Starts were put in contact, so a barrier may lie between the gas and a structure here.", "known_errors": "Against 25 measured energies of small molecules on bare MgO, TiO₂ and ZnO, r²SCAN+rVV10 passed our check. It missed them by 0.12 eV on average (20% of their mean), always binding too strongly, and changes between like cases by 0.08 eV (23%). The other methods' errors in the energies were 9% in rev-vdW-DF2, 17% in RPBE-D3, 24% in HSE06-D3 and 19% in ωB97M-V. In 76 adsorptions of molecules on silicon and, less often, its oxide and nitride, mostly weak ones, the mean differences from our values corrected to CCSD(T) were 8% (0.05 eV) for r²SCAN+rVV10, 10% for rev-vdW-DF2, 12% for ωB97M-V, 15% for RPBE-D3 and 17% for HSE06-D3. In 70 random cases, two searches that were at least as thorough as this one differed by over 0.05 eV in five (by up to 1.2 eV, or about 50%), and in a sixth only one of them found a minimum with the molecule whole. So a lower structure is missed in a few per cent or more. In 25 cases, 1.3 to 2 times the area moved the energy by 0.02 eV on average (1%), and 0.19 at most. In 27 cases on nine crystalline faces, a slab half as thick again moved it by 0.01 eV on average (1%) and 0.08 at most, but on rutile TiO₂(110) the thickness moved it by up to 0.3 eV (12%).", "adsorption_energy_eV": {"r²SCAN+rVV10": -2.02, "rev-vdW-DF2": -1.87, "RPBE-D3": -1.84, "HSE06-D3": -2.03, "ωB97M-V": -2.05}, "agreement": "The 5 functionals agree on the sign. They span 0.21 eV, or 10% of r²SCAN+rVV10's value.", "log10_of_the_desorption_rate_per_s": {"about": "Only an estimate, which takes the binding energy for the barrier. Its prefactor of 1e16 per second is assumed, and could be off by two or three powers of ten. Each 0.1 eV of error in the energy is about another, and r²SCAN+rVV10 mostly binds too strongly, so the true rate is probably higher, and may lie outside the range. A reaction may come first.", "150 °C": {"r²SCAN+rVV10": -8, "range_over_the_functionals": [-8, -6]}, "300 °C": {"r²SCAN+rVV10": -2, "range_over_the_functionals": [-2, 0]}}, "in_r²SCAN+rVV10": {"geometry": {"about": "A bond here is a distance within 0.4 Å of the sum of two covalent radii, or 0.3 Å with H.", "binding": "Its N is bonded to 1 Al of the surface. It donates 1 hydrogen bond.", "bonds_to_the_surface": {"adsorbate N (which had bonds to 2 C and 1 H) to surface Al (which had bonds to 5 O)": {"ang": [2.0], "bond_index_ICOBI": [0.42]}}, "hydrogen_bonds_ang": [{"adsorbate N–H···O": 1.86}], "height_of_its_lowest_N_over_the_outermost_O_ang": 1.55, "its_most_changed_bonds_free_and_adsorbed_ang": {"C–N": [[1.452, 1.476], [1.452, 1.471]], "N–H": [[1.012, 1.036]], "C–H": [[1.103, 1.089], [1.103, 1.09], [1.09, 1.092], [1.092, 1.094]]}, "angles_free_and_adsorbed_deg": {"at its bonded N": [[109.4, 109.4, 112.1], [107.8, 108.4, 110.8]]}, "largest_move_in_the_slab_but_for_H_ang": {"Al": 0.22}, "shortest_distance_to_its_periodic_images_ang": 7.31}, "parts_of_the_energy_eV": {"straining_the_slab": 0.36, "straining_the_adsorbate": 0.05, "joining_the_two_in_those_shapes": -2.43}, "rVV10's_term_within_the_whole_eV": -0.31, "bader_charges_e": {"net_on_the_adsorbate's_atoms": -0.01, "at_its_closest_bonds_before_and_after": {"adsorbate N (which had bonds to 2 C and 1 H)": [-1.03, -1.25], "surface Al (which had bonds to 5 O)": [2.58, 2.58]}}, "dipole_of_the_free_adsorbate_debye": 0.97, "shift_of_the_vacuum_level_on_adsorption_eV": -0.66, "other_relaxed_structures": [{"binding": "Its N is bonded to 1 Al of the surface.", "closest_bonds": ["adsorbate N (which had bonds to 2 C and 1 H) to surface Al (which had bonds to 5 O), 2.02 Å"], "energy_from_the_same_zero_eV": -1.94}], "structure": {"about": "In Å, from the slab's nearest atom, with z along the outward normal.", "cell_ang": [[10.798, 0.0, 0.0], [0.674, 11.272, 0.0], [0.0, 0.0, 30.0]], "adsorbate": ["C -2.13 1.68 2.30", "N -2.35 0.44 1.53", "C -2.92 -0.61 2.39", "H -1.78 2.47 1.63", "H -3.08 2.01 2.72", "H -1.41 1.52 3.11", "H -1.43 0.12 1.18", "H -3.07 -1.52 1.81", "H -3.90 -0.29 2.75", "H -2.26 -0.82 3.24"], "nearest_atoms_of_the_slab": ["O 0.00 0.00 0.00", "Al -3.28 0.75 -0.22", "O -2.23 4.11 -0.02", "O -2.43 -0.97 -0.95", "O -1.65 1.57 -0.96", "O -4.69 -0.42 -0.01", "Al -2.19 -2.75 -0.45", "Al 0.24 1.78 -0.47", "O -4.20 2.27 -0.01", "Al -0.98 -0.10 -1.72", "O -0.47 -2.65 -0.02", "Al 0.88 -1.49 -0.45", "O -4.10 -2.95 -0.95", "O 0.00 3.58 -0.95", "Al -3.96 4.02 -0.44", "Al -1.80 3.25 -1.72", "O -2.43 -4.52 -0.03", "Al -0.88 5.27 -0.45", "Al -4.21 -1.21 -1.69"]}}, "orbital_levels_from_the_vacuum_eV": {"about": "A thin slab's edges differ from a thick crystal's, and may be those of either face. An empty level within 1.2 eV of the vacuum is left out.", "r²SCAN+rVV10": {"clean_slab_over_the_whole_zone": {"highest_filled": -6.55, "lowest_empty": -1.76}, "free_adsorbate": {"highest_filled": -5.28}, "with_the_adsorbate_on_the_mesh": {"highest_filled": -5.9, "shares_of_those_on_the_adsorbate": [0.0]}}, "HSE06": {"clean_slab_over_the_whole_zone": {"highest_filled": -7.35, "lowest_empty": -1.57}, "free_adsorbate": {"highest_filled": -6.07}, "with_the_adsorbate_on_the_mesh": {"highest_filled": -6.69, "shares_of_those_on_the_adsorbate": [0.0]}}}, "runs_below": "They are those on the slab with its adsorbate, and any that ran out of memory. The references' had like inputs, and are left out with their warnings. The first steps were stopped after six on purpose, which the DFT code can call a failure.", "run_times": ["search for poses with the learned potential PET-MAD-S 1.6.0 and D3 (160 atoms): 1,409 s on 16 vCPUs (Intel Xeon).", "r²SCAN+rVV10 first steps from several poses in the DFT code, 2 runs (160 atoms): 133 to 668 s each on 8 vCPUs (AMD EPYC, Intel Xeon).", "r²SCAN+rVV10 single point, 2 runs (160 atoms): 93 to 147 s each on 8 vCPUs (AMD EPYC).", "rev-vdW-DF2 and RPBE single points (160 atoms): 60 s on 8 vCPUs (AMD EPYC).", "HSE06 single point (160 atoms): 308 s on 8 vCPUs (AMD EPYC).", "ωB97M-V single point (160 atoms): 1,646 s on 8 vCPUs (Intel Xeon)."]}